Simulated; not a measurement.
{"formula": "K3NaPu2O6", "space_group": "C2/c", "property": "barrier to an ion's migration", "of": {"ion": "Na", "charge": 1, "mechanism": "vacancy", "path": "the easiest"}, "method": {"name": "a search for hops in the learned potential PET-OMat, which gave no path to be calculated in r²SCAN", "program": "UPET 0.3.1 and ASE 3.30", "known_error": "For vacancies of singly charged cations in eleven crystals in our tests, plain r²SCAN missed measured barriers by 0.1 eV on average, and at worst by 0.3 eV; none of those tests was on a magnet."}, "notes": ["Within one search, any second potential only recalculates the energies, with no atom moved, and its figures aren't given here.", "The values leave out spin–orbit coupling.", "The remaining notes are on the crystal's structure and ground state.", "A partly filled 5f shell has several states in r²SCAN, and a calculation can end in one that is up to 0.1 eV per atom above the lowest, with another gap and another ranking of the magnetic orders.", "r²SCAN puts the filled 5f levels of plutonium too high and the empty ones too low, so the real gap may be much wider than r²SCAN's, as it was by 1.5 to 2 eV in our tests of three dioxides.", "With spin–orbit coupling a gap in r²SCAN is usually too narrow, so it needn't be nearer the real one than the gap without.", "r²SCAN can choose the wrong magnetic order, or give one to a crystal that really has none."], "caution": "The crystal's structure or ground state is in some doubt; see the notes after the results.", "values": {"barrier_eV": null}, "structure": {"cell": {"a": 6.097, "b": 10.465, "c": 12.486, "beta": 99.32}, "sites": [["K", "4c", 0.25, 0.25, 0], ["K", "8f", 0.2323, 0.0779, 0.5], ["Na", "4e", 0, 0.9161, 0.25], ["Pu", "4e", 0, 0.2499, 0.25], ["Pu", "4e", 0, 0.5835, 0.25], ["O", "8f", 0.0974, 0.4164, 0.1532], ["O", "8f", 0.1523, 0.0997, 0.1553], ["O", "8f", 0.1526, 0.2676, 0.6542]], "relaxed_in": "r²SCAN", "starting_structure": "a guess, made by putting other elements into another crystal's structure, and relaxing or resizing it with learned potentials"}, "ground_state": {"method": "r²SCAN", "program": "dft", "energy_above_hull_meV_per_atom": 0, "magnetic_order": "ferromagnetic", "kind_of_order_is_decided_in_this_method": false}, "notes_on_the_results": {"notes": ["No barrier is given, since in the learned potential PET-OMat an atom of K leaves its own site and fills the vacancy, which is then no longer one of Na.", "The search ran in the learned potential PET-OMat, in a supercell of 72 atoms that repeats every 10.5 Å, with the crystal's lattice held. The vacancy and its saddles were then relaxed again in a cell of 288 atoms (16.3 Å), whose energies are given. The potential has no notion of charge.", "The vacancy can rest in several forms. The lowest turned up only along one of the paths, and is on a single site (1 atom of K has moved 3.6 Å). Another, which is 0.34 eV higher, is on a single site.", "Energies are counted from the vacancy's lowest form. The hops are one of 7.36 Å, with its saddle at 3.73 eV; one of 6.10 Å along a, at 4.54 eV; one of 6.49 Å in the bc plane, at 4.54 eV; one of 6.06 Å along ⟨110⟩, at 4.56 eV.", "As the potential relaxes them, without DFT, the hops that it followed to a saddle cross the crystal along [101] at 3.73 eV, which fails a check and may be far off. That figure doesn't count as a value. Every barrier, place, length and energy here, but the perfect crystal's, comes from structures that the learned potential relaxed and DFT didn't.", "The remaining notes are on the crystal's structure and ground state.", "The ground state's moments on plutonium are the spins alone, without the orbital moments that spin–orbit coupling brings. The real moments on plutonium, and their order, may be quite different, or they may vanish.", "The magnetic order is undecided, since the lowest states are too close to rank with confidence."]}, "run_times": {"this_property": ["The learned potential PET-OMat, relaxations and nudged elastic bands for a vacancy's hops, then single points of the smaller cell in MACE-MPA-0 (71 atoms, at least 4 paths, minima and saddles relaxed again with 287 atoms): 3.0 h on 16 vCPUs (AMD EPYC)."]}}